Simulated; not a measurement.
{"formula": "CaPdCd", "space_group": "Pnma", "property": "Bader charges", "method": {"name": "r²SCAN, with Bader's analysis of the density", "program": "our DFT code", "known_error": "In our tests on over 100 crystals, our DFT code's and VASP's mean charges of an element differed by 0.01 e in the median, and by about 0.3 e at most, in perchlorates, where our DFT code's match a calculation with all the electrons."}, "notes": ["A Bader charge is not an oxidation state: in a salt it's usually smaller, and in an alloy it also counts how the atoms share the space.", "Our own script averages the atoms' charges, and gives any maximum of the density on a bond between two like atoms of a non-metal or metalloid to those atoms.", "Electrons between the atoms, as in an electride, count as an atom's unless the density has a maximum there."], "values": {"mean_charges_e": {"Ca": 1.38, "Pd": -1.22, "Cd": -0.16}, "mean_basin_volumes_Å3": {"Ca": 14.5, "Pd": 28.4, "Cd": 24.0}}, "structure": {"cell": {"a": 7.307, "b": 4.294, "c": 8.534}, "sites": [["Ca", "4c", 0.0336, 0.25, 0.1792], ["Pd", "4c", 0.2624, 0.25, 0.8716], ["Cd", "4c", 0.1426, 0.25, 0.5631]], "relaxed_in": "r²SCAN", "starting_structure": "a calculated one from the Materials Project"}, "ground_state": {"method": "r²SCAN", "program": "our DFT code", "energy_above_hull_meV_per_atom": 0, "magnetic_order": "none"}, "run_times": {"this_property": ["Our DFT code, r²SCAN single point with Bader charges (12 atoms, 320 k-points): 48 s on 4 vCPUs (AMD EPYC)."]}}